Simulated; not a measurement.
{"formula": "Li2IrO3", "space_group": "C2/m", "property": "the optical frequencies, with the atoms that move in each", "method": {"name": "lattice dynamics at Γ, starting from the crystal as relaxed in r²SCAN+D3", "program": "our DFT code", "run_in": "r²SCAN+D3", "as_run": ["Our DFT code calculated the vibrations at Γ from displacements in r²SCAN+D3, for the relaxed crystal, in its magnetic order and averaged over that order's domains."], "in_general": "The harmonic frequencies at the zone centre of the primitive cell are calculated in the ground state's own method and magnetic order, for a metal or an insulator. They leave out the longitudinal shift, anharmonicity and the rest of the zone, so they can't show that a crystal is stable. Against 15 or more crystals' measurements, r²SCAN's and HSE06's highest frequency was typically 2 or 3% off, more if soft. Our DFT code gives the force constants, or VASP the forces on displaced atoms, from which our own scripts take them. The scripts impose the crystal's symmetry and the acoustic sum rule, and find the modes."}, "notes": ["Our DFT code calculated the vibrations at Γ from displacements in r²SCAN+D3, for the relaxed crystal, in its magnetic order and averaged over that order's domains."], "values": {"lowest_optical_vibration_at_Γ_in_cm⁻¹": 171, "highest_vibration_at_Γ_without_the_longitudinal_shift_in_cm⁻¹": 635}, "structure": {"cell": {"a": 5.026, "b": 8.824, "c": 5.06, "beta": 109.03}, "sites": [["Li", "2a", 0, 0, 0], ["Li", "2d", 0, 0.5, 0.5], ["Li", "4g", 0, 0.3431, 0], ["Ir", "4h", 0, 0.1701, 0.5], ["O", "4i", 0.2352, 0, 0.7336], ["O", "8j", 0.2498, 0.1696, 0.2593]], "relaxed_in": "r²SCAN+D3", "starting_structure": "a calculated one from the Open Quantum Materials Database"}, "notes_on_the_results": {"notes": ["Optical vibrations at Γ in cm⁻¹, each with the element that has the largest share of its kinetic energy: 171 (91% Ir), 189 (87% Ir), 204 (88% Ir), 222 (95% Li), 227 (94% Li), 253 (69% Li), 294 (91% O), 309 (74% O), 313 (87% O), 314 (95% Li), 321 (89% Li), 344 (99% Li), 348 (87% O), 350 (80% O), 352 (83% Li), 356 (96% Li), 370 (79% Li), 404 (79% Li), 409 (99% O), 411 (86% Li), 439 (86% Li), 467 (91% O), 487 (90% O), 508 (84% O), 512 (77% O), 517 (86% O), 525 (86% O), 532 (95% O), 544 (89% O), 546 (100% O), 560 (100% O), 561 (69% O), 635 (100% O). In a polar crystal these are the transverse frequencies.", "Each element's frequency in cm⁻¹, if one of its atoms moved in every primitive cell, all in step, with the other atoms held, as a root mean square over sites and directions: Li 349, Ir 229 and O 462. The root mean square of all the frequencies at Γ, with the three acoustic ones as zero, is 395 cm⁻¹."]}, "run_times": {"this_calculation": ["Our DFT code, r²SCAN+D3 finite-difference Γ-point phonons with their ground state (24 atoms, 216 k-points, spin-polarised): 52 min on 16 vCPUs (AMD EPYC)."]}}